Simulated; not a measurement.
{"formula": "YPdGe2", "space_group": "Immm", "property": "relaxed structure and formation energy", "method": {"name": "r²SCAN", "program": "dft", "known_error": "On alloys and other crystals with few anions or none in our tests, it missed measured formation enthalpies by 0.05 eV per atom and volumes by 1.5% on average. Its competing phases and elements may have used any of our builds. Put on one zero, their energies agreed within 0.13 meV per atom in nine of ten, but about one magnetic run in fifty ended in another state."}, "notes": ["A learned potential took the relaxation's first steps, and DFT finished it. No distortion of lower symmetry was looked for, except any that an order of spins or orbitals brings, so the crystal may be unstable against one.", "The hull is built from a list of measured and predicted phases of these elements, in the same method. Most of those were relaxed by a learned potential and then loosely by DFT, which in a few left the potential's cell as it was.", "In our tests the cohesive energies of 22 transition metals missed by 0.4 eV per atom on average, and a compound carries its elements' errors in proportion.", "The states at the Fermi level are averaged over about 0.1 eV.", "A label such as Y1 counts that element's sites, in the structure's order.", "The formation energy is relative to hcp Y (ferromagnetic in r²SCAN, unlike the real metal; the moments lower that metal by about 40 meV per Y atom), fcc Pd (ferromagnetic in r²SCAN, unlike the real metal; the moments lower that metal by about 10 meV per Pd atom) and diamond Ge.", "The relaxed crystal is itself among the listed phases, one from the Materials Project."], "caution": "Some of these results are doubtful; see the notes after them.", "values": {"formation_energy_eV_per_atom": -0.798, "energy_above_hull_meV_per_atom": 6, "cohesive_energy_eV_per_atom": 4.79, "band_gap_eV": 0.0, "states_at_fermi_level_per_eV_per_atom": 0.33, "unenhanced_sommerfeld_coefficient_mJ_per_K2_per_mol_of_atoms": 0.78, "density_g_per_cm3": 7.33, "volume_Å3_per_atom": 19.29, "magnetic_order": "none", "dimensions_of_bonding": 3, "is_polar": false, "nearest_neighbours_Å": {"Ge–Ge": 2.42, "Pd–Ge": 2.47, "Y–Ge": 3.0, "Y–Pd": 3.19}, "neighbours": {"Y1": "4 Pd at 3.25 Å and 10 Ge (4 at 3.25, 4 at 3.34 and 2 at 3.40 Å)", "Y2": "8 Ge (2 at 3.00, 4 at 3.01 and 2 at 3.05 Å) and 6 Pd (4 at 3.19 and 2 at 3.30 Å)", "Pd": "5 Ge at 2.47 to 2.67 Å and 5 Y (2 at 3.19, 2 at 3.25 and 1 at 3.30 Å)", "Ge1": "1 Ge at 2.42 Å, 2 Pd at 2.49 Å and 4 Y at 3.34 Å [4 more Ge at 3.25 Å]", "Ge2": "1 Ge at 2.42 Å, 2 Pd at 2.51 Å and 6 Y (2 at 3.00 and 4 at 3.25 Å)", "Ge3": "3 Pd (2 at 2.47 and 1 at 2.67 Å), 1 Ge at 2.62 Å and 4 Y (2 at 3.01, 1 at 3.05 and 1 at 3.40 Å) [4 more Ge at 3.24 to 3.25 Å]"}, "shortest_distances_of_other_pairs_Å": {"Y–Y": 3.92, "Pd–Pd": 3.99}, "lowest_mixture_of_other_formulas": [{"formula": "Y2PdGe6", "space_group": "Cmce", "share_of_atoms": 0.375, "formation_energy_eV_per_atom": -0.611, "structure_is_by_analogy": true}, {"formula": "Y5Pd4Ge6", "space_group": "Immm", "share_of_atoms": 0.312, "formation_energy_eV_per_atom": -1.002, "structure_is_by_analogy": true}, {"formula": "YPd2Ge2", "space_group": "I4/mmm", "share_of_atoms": 0.312, "formation_energy_eV_per_atom": -0.837, "structure_is_by_analogy": true}], "energy_above_that_mixture_meV_per_atom": 6}, "structure": {"cell": {"a": 4.307, "b": 8.72, "c": 16.439}, "sites": [["Y", "4g", 0, 0.242, 0], ["Y", "4i", 0, 0, 0.2008], ["Pd", "8l", 0, 0.2488, 0.3521], ["Ge", "4i", 0, 0, 0.4264], ["Ge", "4j", 0.5, 0, 0.0737], ["Ge", "8l", 0, 0.35, 0.1988]], "relaxed_in": "r²SCAN", "before_relaxation": {"source": "a calculated one from the Materials Project", "space_group": "Immm", "cell": {"a": 4.324, "b": 8.716, "c": 16.395}, "sites": [["Y", "4g", 0, 0.2395, 0], ["Y", "4i", 0, 0, 0.2014], ["Pd", "8l", 0, 0.2485, 0.3519], ["Ge", "4i", 0, 0, 0.4264], ["Ge", "4j", 0.5, 0, 0.074], ["Ge", "8l", 0, 0.3498, 0.1977]]}}, "notes_on_the_results": {"notes": ["Learned potentials relaxed some other structures of this formula and put them higher, and DFT didn't calculate them, so one may still be lower. The nearest is in space group Cmcm, and is estimated to lie about 45 meV per atom higher.", "No lower state came from starting with parallel or opposed spins."]}, "run_times": {"relaxation_and_ground_state": ["r²SCAN single point, 13 runs: from 13 s (16 atoms, 135 k-points, light settings) to 5.0 min (16 atoms, 135 k-points, spin-polarised, light settings) on 4 vCPUs, summing to 17 min.", "r²SCAN relaxation, 2 runs (16 atoms): 51 s (135 k-points, 5 steps) and 77 s (288 k-points, 4 steps) on 4 vCPUs (Intel Xeon 6975P-C).", "r²SCAN single point with band energies (16 atoms, 135 k-points, bands at 123 k-points): 11 s on 16 vCPUs (AMD EPYC 9R45).", "Together these used 78 vCPU-minutes."]}}